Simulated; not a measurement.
{"formula": "BaIr4Se8", "space_group": "C2/m", "property": "band gap under pressure", "method": {"name": "r²SCAN, from cells of slightly less and more volume with the shape and atoms relaxed, at 0 K", "program": "dft", "known_error": "In our tests of r²SCAN on nine mostly stiff crystals without moments, the gap's dE/d ln V was on average 1.0 eV from the measured one and its dE/dP 7 meV per GPa, though a soft crystal's error per GPa can be many times that."}, "notes": ["The slopes leave out spin–orbit coupling, which can change them."], "caution": "Some of these results are doubtful; see the notes after them.", "structure": {"cell": {"a": 16.099, "b": 3.817, "c": 11.593, "beta": 128.46}, "sites": [["Ba", "2a", 0, 0, 0], ["Ir", "4i", 0.1333, 0, 0.4651], ["Ir", "4i", 0.3343, 0, 0.1792], ["Se", "4i", 0.0477, 0, 0.7639], ["Se", "4i", 0.2966, 0, 0.932], ["Se", "4i", 0.3341, 0, 0.6503], ["Se", "4i", 0.3936, 0, 0.4283]], "relaxed_in": "r²SCAN", "starting_structure": "a calculated one from the Alexandria database"}, "values": {"gap_slope_with_pressure_meV_per_GPa": -0.1, "gap_slope_with_log_volume_eV": 0.01, "least_direct_gap_slope_with_log_volume_eV": -0.93, "hydrostatic_bulk_modulus_GPa": 97.4}, "ground_state": {"method": "r²SCAN", "program": "dft", "energy_above_hull_meV_per_atom": 0, "band_gap_eV": 1.01, "band_gap_with_spin_orbit_eV": 0.99, "magnetic_order": "none"}, "notes_on_the_results": {"notes": ["With 2% less and more volume (steps of 0.02 in ln V), and the shape and atoms relaxed, the pressure changes by +2.04 and −1.86 GPa, which is a bulk modulus of 97.4 GPa. Each 1% of volume changes a by 0.41%, b by 0.25% and c by 0.39%, and the angles too.", "The r²SCAN gap changes by −3 meV when squeezed and by −3 meV when stretched, so dE/d ln V is 0.01 eV and dE/dP is −0.1 meV per GPa. The two sides differ, so that slope is rough.", "The least direct gap changes by +16 meV when squeezed and by −21 meV when stretched, so its dE/d ln V is −0.93 eV and its dE/dP is 9.5 meV per GPa.", "A slope of under 1 eV in the volume is within the method's error, so even its sign is unsure.", "The remaining notes are on the crystal's structure and ground state.", "At its size, the gap in r²SCAN is typically 20 to 40% too narrow, by our tests, and can be under half the real one."]}, "run_times": {"this_property": ["r²SCAN relaxation in a fixed cell, 7 runs (13 atoms, 144 k-points): from 14 s (3 steps) to 23 s (5 steps) on 16 vCPUs (AMD EPYC), summing to 2.2 min.", "r²SCAN single point with band energies, 3 runs (13 atoms, 40 k-points): from 9 s (bands at 63 k-points) to 10 s (bands at 64 k-points) on 16 vCPUs (AMD EPYC), summing to 29 s.", "Together these used 43 vCPU-minutes."]}}